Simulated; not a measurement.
{"formula": "ZnMnTi2O6", "space_group": "R3", "property": "surface energy and band edges", "of": {"face": "(1 0 -1 7)", "terminations": ["O, with Zn at 0.41 Å, O at 0.51 Å and TiO at 1.22 Å beneath it as cut", "O, with Mn at 0.37 Å, O at 0.46 Å and TiO at 1.19 Å beneath it as cut"]}, "method": {"name": "r²SCAN+U (U = 1.7 eV on Mn and 1.4 eV on Ti) on a slab", "program": "dft"}, "notes": ["The cut isn't flat, but goes round some atoms.", "The slab's two sides differ, so its energy and stress are their means, and any pair of numbers is in the order of the terminations.", "With a U, the d or f electrons at a face may have several states, and no other was sought.", "The slab is bare and stoichiometric. A learned potential (PET-OMat) chose its cut.", "The remaining notes are on the crystal's structure and ground state.", "In our tests on oxides of divalent Mn or Ni, the gap in r²SCAN with a U was mostly too narrow, by up to 1.8 eV.", "r²SCAN+U can choose the wrong magnetic order, or give one to a crystal that really has none."], "caution": "Some of these results are doubtful; see the notes after them.", "values": {"mean_surface_energy_J_per_m2": null, "ionisation_energy_eV": null, "electron_affinity_eV": null}, "structure": {"cell": {"a": 5.115, "c": 14.069}, "sites": [["Zn", "3a", 0, 0, 0], ["Mn", "3a", 0, 0, 0.2786], ["Ti", "3a", 0, 0, 0.4914], ["Ti", "3a", 0, 0, 0.7855], ["O", "9b", 0.0153, 0.6481, 0.0602], ["O", "9b", 0.0479, 0.3501, 0.5499]], "relaxed_in": "r²SCAN+U (U = 1.7 eV on Mn and 1.4 eV on Ti)", "starting_structure": "a calculated one from the Materials Project", "slab": {"atoms": 180, "thickness_A": 16.5, "surface_cell": {"a": 10.23, "b": 11.63, "gamma": 102.7}}}, "ground_state": {"method": "r²SCAN+U", "program": "dft", "energy_above_hull_meV_per_atom": 9, "magnetic_order": "antiferromagnetic"}, "notes_on_the_results": {"notes": ["As cut, the slab has an electric field inside, from a polar cut or from charge that passes between its sides, and it wasn't relaxed. Another termination of this face needn't have one. Such a field tilts a slab's levels, and makes its energy depend on its thickness. So its figures are unreliable, and none is given as a value.", "The cut breaks 10.3 Mn–O (2.10 to 2.26 Å), 10.3 Zn–O (2.03 to 2.26 Å) and 3.4 Ti–O (2.07 to 2.10 Å) bonds per nm², for the two new faces together."], "on_the_method": {"known_error": "None applies, since it gives no value."}}, "run_times": {"this_property": ["The learned potential PET-OMat, first guess at the structure, which DFT may not use (20 atoms): 17 s on 4 vCPUs (AMD EPYC).", "The learned potential PET-OMat, screening and relaxations of candidate slabs, 9 runs: from 10 s (at most 96 atoms) to 9.2 min (at most 200 atoms, 6 faces) on 16 vCPUs, summing to 26 min.", "r²SCAN+U single point, 15 runs (spin-polarised): from 13 s (20 atoms, 72 k-points) to 11 min (100 atoms, 77 k-points, cell with vacuum) on 16 vCPUs, summing to 37 min.", "r²SCAN+U single point with band energies (20 atoms, 32 k-points, bands at 1 k-point, spin-polarised): 30 s on 4 vCPUs (Intel Xeon).", "HSE06 single point with band energies (20 atoms, 32 k-points, bands at 4 k-points, spin-polarised): 73 s on 16 vCPUs (AMD EPYC).", "Together these used 17 vCPU-hours.", "These runs were for 7 cuts of its faces together."]}}